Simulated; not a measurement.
{"formula": "CaZnSi2", "space_group": "Cmcm", "property": "Bader charges", "method": {"name": "r²SCAN, with Bader's analysis of the density", "program": "our DFT code", "known_error": "In our tests on over 100 crystals, our DFT code's and VASP's mean charges of an element differed by 0.01 e in the median, and by about 0.3 e at most, in perchlorates, where our DFT code's match a calculation with all the electrons."}, "notes": ["Sites are numbered by element in the order of the structure's list, and are given only where an element's atoms differ by 0.05 e or more.", "A Bader charge is not an oxidation state: in a salt it's usually smaller, and in an alloy it also counts how the atoms share the space.", "Our own script averages the atoms' charges, and gives any maximum of the density on a bond between two like atoms of a non-metal or metalloid to those atoms.", "Electrons between the atoms, as in an electride, count as an atom's unless the density has a maximum there."], "structure": {"cell": {"a": 4.375, "b": 17.323, "c": 4.014}, "sites": [["Ca", "4c", 0, 0.1005, 0.25], ["Zn", "4c", 0, 0.3283, 0.25], ["Si", "4c", 0, 0.4649, 0.25], ["Si", "4c", 0, 0.7532, 0.25]], "relaxed_in": "r²SCAN", "starting_structure": "a calculated one from the Alexandria database"}, "values": {"mean_charges_e": {"Ca": 1.39, "Zn": -0.13, "Si": -0.63}, "charges_of_unlike_sites_e": {"Si1": -0.81, "Si2": -0.45}, "mean_basin_volumes_Å3": {"Ca": 14.0, "Zn": 16.2, "Si": 22.9}}, "ground_state": {"method": "r²SCAN", "program": "our DFT code", "energy_above_hull_meV_per_atom": 89, "magnetic_order": "none"}, "run_times": {"this_property": ["Our DFT code, r²SCAN single point with Bader charges (8 atoms, 576 k-points): 26 s on 4 vCPUs (Intel Xeon)."]}}